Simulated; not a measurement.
{"formula": "ZnPd2AuO6", "space_group": "Cmmm", "property": "Bader charges", "method": {"name": "r²SCAN, with Bader's analysis of the density", "program": "our DFT code", "known_error": "In our tests on over 100 crystals, our DFT code's and VASP's mean charges of an element differed by 0.01 e in the median, and by about 0.3 e at most, in perchlorates, where our DFT code's match a calculation with all the electrons."}, "notes": ["Sites are numbered by element in the order of the structure's list, and are given only where an element's atoms differ by 0.05 e or more.", "A Bader charge is not an oxidation state: in a salt it's usually smaller, and in an alloy it also counts how the atoms share the space.", "Our own script averages the atoms' charges, and gives any maximum of the density on a bond between two like atoms of a non-metal or metalloid to those atoms.", "Electrons between the atoms, as in an electride, count as an atom's unless the density has a maximum there.", "The values leave out spin–orbit coupling.", "The remaining notes are on the crystal's structure and ground state.", "Without a U, r²SCAN can turn an insulating oxide or halide with moments into a metal.", "r²SCAN can give a metal moments that are too large, or that the real one lacks, and can choose the wrong order."], "values": {"mean_charges_e": {"Zn": 1.38, "Pd": 1.4, "Au": 1.18, "O": -0.89}, "charges_of_unlike_sites_e": {"O1": -0.95, "O2": -0.86}, "mean_basin_volumes_Å3": {"Zn": 9.7, "Pd": 12.0, "Au": 16.7, "O": 10.6}}, "structure": {"cell": {"a": 7.051, "b": 9.952, "c": 3.253}, "sites": [["Zn", "2a", 0, 0, 0], ["Pd", "4f", 0.25, 0.25, 0.5], ["Au", "2b", 0.5, 0, 0], ["O", "4j", 0, 0.1481, 0.5], ["O", "8p", 0.2091, 0.3706, 0]], "relaxed_in": "r²SCAN", "starting_structure": "a calculated one, made by putting other elements into a structure from the Materials Project or the Crystallography Open Database and relaxing it with the learned potential PET-OMat"}, "ground_state": {"method": "r²SCAN", "program": "our DFT code", "energy_above_hull_meV_per_atom": 34, "magnetic_order": "antiferromagnetic"}, "run_times": {"this_property": ["Our DFT code, r²SCAN single point with Bader charges (20 atoms, 384 k-points, spin-polarised): 59 s on 16 vCPUs (AMD EPYC)."]}}